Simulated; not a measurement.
{"material": "amorphous Ga₁₅Sb₁₀Te₇₅", "family": "chalcogenide glasses", "design": {"Ge": 0, "As": 0, "Sb": 10, "Si": 0, "Ga": 15, "chalcogens": {"Te": 100}}, "nominal_atomic_percent": {"Ga": 15, "Sb": 10, "Te": 75.0}, "method": "One small cell of this glass, which a learned potential quenched from the melt. r²SCAN-D3 in the DFT code relaxed the atoms without spin, in a cell whose volume the potential had set, and HSE06 was run on the result. A gap lies between a cell's highest filled and lowest empty levels at Γ. The gap without tail states leaves about four orbitals per hundred atoms out of each band. The formation energy is from the elements' crystals, with no correction. The quench is many orders of magnitude faster than any real melt's, and the glass has no hydrogen or pores, so a deposited film may be denser or lighter. This composition may crystallise or unmix when it is really melted. In tests r²SCAN-D3 lowered the potential's resting cells by 20 to 75 meV/atom, so the potential's structures are approximate. No glass with Sb and without Ge was compared with measurements. In such selenides this potential has given Sb four Se at 2.72 Å, where measured Ge–Ga–Sb–Se glasses have three at 2.58 Å, so this network may be its artefact.", "check_against_measurements": "None of these values has been checked against measurements.", "atoms_in_the_cell": {"Ga": 12, "Sb": 8, "Te": 60}, "shows_crystalline_order": false, "formation_energy_ev_per_atom": -0.069, "r2scan_gap_ev": 0.326, "r2scan_gap_without_tail_states_ev": 0.983, "hse06_gap_ev": 0.621, "hse06_gap_without_tail_states_ev": 1.319, "relaxation": {"converged": true, "steps": 26, "energy_change_ev": -3.326, "largest_force_left_ev_per_angstrom": 0.045}, "structure_from_the_learned_potential": {"cubic_cell_side_angstrom": 14.059, "positions_angstrom": {"Ga": [[1.089, 12.566, 5.425], [4.106, 3.463, 1.681], [3.702, 9.265, 9.51], [13.107, 3.678, 10.629], [6.409, 9.238, 2.081], [0.401, 12.081, 1.37], [9.265, 2.919, 4.79], [3.077, 0.446, 13.729], [7.138, 0.68, 13.628], [0.944, 7.236, 11.644], [12.693, 3.721, 2.947], [10.462, 10.087, 9.19]], "Sb": [[8.03, 4.215, 11.041], [11.775, 13.76, 4.939], [8.645, 11.082, 4.449], [4.318, 5.423, 10.079], [11.1, 7.739, 4.914], [11.901, 6.639, 8.86], [3.761, 13.621, 8.504], [10.925, 13.241, 0.214]], "Te": [[5.305, 5.629, 0.821], [9.757, 0.087, 10.304], [12.19, 10.845, 1.186], [11.903, 2.598, 5.232], [13.105, 9.68, 8.989], [10.976, 3.894, 9.106], [2.118, 8.286, 1.313], [8.743, 3.359, 2.262], [2.945, 7.555, 7.659], [12.765, 7.713, 2.533], [2.678, 10.916, 2.027], [5.493, 11.438, 12.777], [0.647, 1.609, 10.591], [6.281, 9.925, 9.307], [9.566, 13.5, 3.023], [11.964, 10.425, 5.574], [2.382, 2.953, 13.821], [8.024, 0.792, 5.83], [9.019, 9.067, 2.527], [5.626, 2.175, 5.201], [0.668, 9.997, 5.196], [2.25, 11.435, 9.457], [13.757, 9.528, 11.656], [3.872, 9.302, 5.719], [4.498, 7.398, 2.871], [13.047, 6.259, 6.321], [0.112, 13.96, 3.322], [12.256, 4.221, 13.129], [2.879, 3.51, 3.999], [3.876, 13.844, 2.072], [0.707, 5.549, 9.65], [8.753, 4.943, 6.376], [6.053, 11.475, 3.376], [0.826, 1.741, 7.854], [6.761, 6.159, 4.829], [8.133, 12.306, 13.931], [9.3, 1.954, 12.825], [0.771, 5.254, 3.34], [8.497, 6.097, 13.305], [3.531, 7.809, 11.767], [4.987, 3.007, 7.914], [1.053, 13.032, 13.073], [6.395, 12.513, 8.36], [9.575, 9.776, 11.638], [10.719, 7.302, 12.18], [6.167, 1.614, 1.916], [7.359, 2.019, 8.936], [6.858, 6.473, 9.574], [10.785, 5.481, 2.37], [6.662, 8.6, 6.202], [13.638, 13.355, 7.495], [9.838, 12.363, 8.014], [5.087, 0.368, 11.941], [9.497, 8.052, 7.811], [5.43, 3.755, 12.161], [0.339, 6.009, 13.877], [11.98, 13.005, 11.521], [6.363, 8.879, 13.534], [3.574, 13.252, 5.72], [12.956, 2.065, 0.926]]}}, "structure_relaxed_by_dft": {"cubic_cell_side_angstrom": 14.059, "positions_angstrom": {"Ga": [[1.363, 12.852, 5.374], [3.921, 3.42, 1.194], [3.393, 9.193, 9.379], [13.506, 3.285, 10.599], [6.425, 8.826, 2.023], [0.099, 12.219, 1.31], [9.435, 2.94, 4.91], [2.849, 0.377, 13.427], [6.999, 0.499, 13.639], [0.841, 7.104, 11.818], [12.634, 3.778, 2.795], [10.608, 10.252, 9.241]], "Sb": [[8.158, 4.802, 11.181], [11.937, 13.973, 4.85], [8.154, 10.928, 4.521], [4.271, 5.48, 9.985], [11.158, 7.949, 5.151], [11.812, 6.477, 9.005], [3.808, 13.453, 8.321], [10.802, 13.801, 0.276]], "Te": [[5.242, 5.519, 0.533], [9.395, 0.143, 10.583], [11.819, 11.26, 1.168], [12.088, 2.798, 5.223], [13.112, 9.267, 9.089], [11.559, 3.238, 8.839], [1.417, 7.452, 2.575], [8.933, 3.199, 2.408], [3.049, 7.437, 7.535], [12.655, 7.916, 2.606], [1.865, 10.522, 2.37], [4.83, 11.288, 12.336], [1.57, 1.822, 10.078], [5.956, 10.099, 9.948], [8.571, 13.462, 2.95], [12.103, 10.764, 5.634], [2.466, 2.904, 13.16], [8.21, 0.713, 5.76], [8.988, 8.959, 2.697], [5.996, 2.433, 5.459], [0.782, 10.286, 5.011], [2.013, 11.397, 9.023], [13.575, 9.384, 11.8], [4.153, 9.226, 5.517], [4.745, 6.952, 2.878], [13.031, 6.368, 6.431], [0.268, 0.079, 3.244], [12.359, 3.919, 12.935], [2.915, 3.131, 3.601], [3.706, 13.604, 1.672], [0.472, 5.616, 9.712], [8.931, 4.883, 6.684], [5.598, 10.961, 3.334], [1.154, 2.102, 7.401], [6.694, 5.869, 5.345], [8.266, 12.319, 0.257], [8.895, 2.101, 12.922], [0.85, 4.923, 3.843], [8.436, 6.606, 13.652], [3.393, 7.733, 11.721], [5.619, 2.677, 8.231], [0.894, 12.809, 12.94], [6.394, 12.263, 8.317], [9.753, 10.158, 11.679], [10.915, 7.826, 12.574], [5.703, 1.461, 1.75], [8.519, 2.764, 8.797], [6.748, 6.643, 9.492], [10.671, 5.433, 2.402], [6.77, 8.586, 6.381], [13.699, 13.788, 7.194], [10.122, 12.529, 8.133], [5.07, 14.018, 11.801], [9.533, 8.287, 7.858], [5.633, 3.645, 11.825], [0.095, 5.857, 13.985], [11.988, 13.814, 11.686], [6.784, 8.824, 13.472], [3.807, 13.458, 5.488], [13.196, 2.103, 0.868]]}}, "run_times": ["a learned potential's quench at 0.5 K/ps in LAMMPS, 4 melts to a run, 4 runs (400 atoms): 6,048 to 6,123 s each on 4 vCPUs (AMD EPYC).", "a learned potential's quench of 6 small cells in LAMMPS (80 atoms): 188 s on 4 vCPUs (AMD EPYC).", "r²SCAN-D3 relaxation, 6 runs (80 atoms): 252 to 566 s each on 16 vCPUs (AMD EPYC, Intel Xeon).", "r²SCAN-D3 single point, 6 runs (80 atoms): 11 to 28 s each on 16 vCPUs (AMD EPYC, Intel Xeon).", "HSE06 single point, 6 runs (80 atoms): 36 to 145 s each on 16 vCPUs (AMD EPYC, Intel Xeon)."]}